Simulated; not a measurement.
{"formula": "MnPd6Cu2", "space_group": "C2/m", "property": "electric field gradients and quadrupole couplings", "method": {"name": "r²SCAN", "program": "our DFT code", "known_error": "In our tests on 74 crystals, none a known magnet or with a U, 83 quadrupole couplings lay typically 10% from the measured ones, but small ones can be far off, and in four salts with nearly degenerate d orbitals Fe's Mössbauer splittings were mostly 1.6 to 3 times too large."}, "notes": ["The gradients are for atoms at rest. Vzz is the tensor's principal value of largest size. A coupling is the size of eQVzz/h, for the isotope's tabulated quadrupole moment Q (Stone, IAEA, INDC(NDS)-0833, 2021). A site's number counts its element's sites in the structure's order.", "The gradients are those of the magnetic state, whose order, uneven filling of the orbitals or slight distortion can give a site a gradient or an asymmetry that the structure's symmetry forbids. Where it makes a site's atoms differ, the largest is given. An NQR line leaves out the hyperfine field of that order, which would split it.", "The remaining notes are on the crystal's structure and ground state.", "r²SCAN can give a metal moments that are too large, or that the real one lacks, and can choose the wrong order."], "caution": "Some of these results are doubtful; see the notes after them.", "values": {"sites": {"Mn": {"Vzz_1e21_V_per_m2": -0.35, "asymmetry": 0.43, "isotope": "55Mn", "quadrupole_coupling_size_MHz": 2.8, "highest_NQR_line_MHz": 0.813}, "Pd1": {"Vzz_1e21_V_per_m2": -1.29, "asymmetry": 0.51, "isotope": "105Pd", "quadrupole_coupling_size_MHz": 20.6, "highest_NQR_line_MHz": 5.9}, "Pd2": {"Vzz_1e21_V_per_m2": 2.51, "asymmetry": 0.23, "isotope": "105Pd", "quadrupole_coupling_size_MHz": 40.1, "highest_NQR_line_MHz": 11.9}, "Cu": {"Vzz_1e21_V_per_m2": 0.39, "asymmetry": 0.72, "Vzz_axis": "at 78° to its shortest bond (to Pd)", "isotope": "63Cu", "quadrupole_coupling_size_MHz": 2.08, "highest_NQR_line_MHz": 1.13}}}, "structure": {"cell": {"a": 4.738, "b": 13.529, "c": 4.557, "beta": 117.53}, "sites": [["Mn", "2a", 0, 0, 0], ["Pd", "4i", 0.3184, 0, 0.6601], ["Pd", "8j", 0.1721, 0.3339, 0.8299], ["Cu", "4h", 0, 0.1667, 0.5]], "relaxed_in": "r²SCAN", "starting_structure": "a calculated one from the Alexandria database"}, "ground_state": {"method": "r²SCAN", "program": "our DFT code", "energy_above_hull_meV_per_atom": 87, "magnetic_order": "antiferromagnetic"}, "notes_on_the_results": {"notes": ["At Cu, a coarser mesh of k-points changes the gradient by 6%.", "By Löwdin's projections, Cu's d orbitals hold 9.77 electrons, and dxy + dx²−y² − (dxz + dyz)/2 − dz² is 0.00, with z along the axis of Vzz. These counts move charge from anions to cations, so they compare only between sites with like neighbours, and to about 0.03 electron. A positive imbalance makes Vzz more positive, but uneven p orbitals, which aren't counted, often outweigh it.", "The gradient at Pd1 and Pd2 is what is left of large parts that cancel. In our repeats of gradients over 0.3 × 10²¹ V/m² that passed our other checks, our DFT code's and VASP's sizes differed by over a quarter at 3 of 36 sites of Pd and 12 of 55 of Pt.", "At Mn, Pd1 and Pd2, a coarser mesh of k-points may change the gradient by up to a quarter, or by 0.04 × 10²¹ V/m² where it is small.", "The remaining notes are on the crystal's structure and ground state.", "Another structure of this formula, one from Alexandria in space group C2/m too but with its atoms arranged differently, lies 62 meV per atom below the crystal."]}, "run_times": {"this_property": ["Our DFT code, r²SCAN single point with electric field gradients, 2 runs (18 atoms, spin-polarised): 71 s (720 k-points) and 83 s (336 k-points) on 16 vCPUs.", "Our DFT code, r²SCAN single point (18 atoms, 432 k-points, spin-polarised): 3.0 min on 16 vCPUs (Intel Xeon).", "Together these used 89 vCPU-minutes."]}}